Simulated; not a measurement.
{"formula": "Na2Mg3(SO4)3(OH)2·4H2O", "space_group": "Cmc2_1", "property": "relaxed structure and formation energy", "method": {"name": "r²SCAN", "program": "dft", "known_error": "On oxides and halides in our tests, it missed measured formation enthalpies by 0.07 eV per atom and volumes by 1% on average. Its competing phases and elements may have used any of our builds. Put on one zero, their energies agreed within 0.13 meV per atom in nine of ten, but about one magnetic run in fifty ended in another state."}, "notes": ["The hull is built from a list of measured and predicted phases of these elements, in the same method. Most of those were relaxed by a learned potential and then loosely by DFT, which in a few left the potential's cell as it was.", "The formation energy leaves out zero-point energy, which matters with so much hydrogen.", "A label such as Mg1 counts that element's sites, in the structure's order.", "The formation energy is relative to bcc Na, hcp Mg, H₂ molecules, orthorhombic S₈ and O₂ molecules.", "The gap in r²SCAN is typically 20 to 30% too narrow, by our tests."], "caution": "Some of these results are doubtful; see the notes after them.", "values": {"formation_energy_eV_per_atom": -1.709, "energy_above_hull_meV_per_atom": 9, "cohesive_energy_eV_per_atom": 4.23, "band_gap_eV": 5.79, "gap_is_direct": false, "least_direct_gap_eV": 5.82, "density_g_per_cm3": 2.34, "volume_Å3_per_atom": 10.13, "magnetic_order": "none", "dimensions_of_bonding": 3, "is_polar": true, "nearest_neighbours_Å": {"H–O": 0.96, "S–O": 1.46, "Mg–O": 2.04, "Na–O": 2.3}, "neighbours": {"Na": "6 O at 2.30 to 2.57 Å [2 more O at 3.10 to 3.14 Å]", "Mg1 and Mg2": "6 O at 2.04 to 2.16 Å [MgO₆ octahedron, angles 77 to 97°]", "H1 and H3": "1 O at 0.97 Å, facing 1 O at 2.03 to 2.08 Å (O–H···O 148 to 166°)", "H2": "1 O at 0.96 Å, facing 2 O at 2.42 Å (O–H···O 150°)", "H4": "1 O at 0.96 Å, facing 1 O at 2.53 Å (O–H···O 170°)", "H5 and H6": "1 O at 0.98 Å, facing 1 O at 1.86 to 1.91 Å (O–H···O 152 to 162°)", "S1 and S2": "4 O at 1.46 to 1.49 Å", "O1, O2, O5 and O6": "1 S at 1.46 to 1.49 Å and 1 Mg at 2.04 to 2.13 Å", "O3 and O4": "1 H at 0.96 to 0.97 Å and 3 Mg at 2.05 to 2.10 Å", "O7": "2 H at 0.97 and 0.98 Å (104° apart), 1 Mg at 2.16 Å and 1 Na at 2.44 Å", "O8 and O9": "1 S at 1.49 Å, 1 Mg at 2.05 to 2.10 Å and 1 Na at 2.44 to 2.57 Å", "O10": "2 H at 0.96 and 0.98 Å (106° apart) and 2 Na at 2.35 and 2.51 Å (Na–O–Na 105°)", "O11": "1 S at 1.47 Å and 1 Na at 2.30 Å"}, "shortest_distances_of_other_pairs_Å": {"Mg–Mg": 3.08, "Na–Mg": 3.17, "Na–Na": 3.87}, "lowest_mixture_of_other_formulas": [{"formula": "Na2Mg(SO4)2·4H2O", "space_group": "P2_1/c", "share_of_atoms": 0.486, "formation_energy_eV_per_atom": -1.579, "structure_is_from": "the Materials Project"}, {"formula": "MgSO4·H2O", "space_group": "C2/c", "share_of_atoms": 0.3, "formation_energy_eV_per_atom": -1.797, "structure_is_from": "the Materials Project"}, {"formula": "Mg(OH)2", "space_group": "P-3m1", "share_of_atoms": 0.139, "formation_energy_eV_per_atom": -1.871, "structure_is_from": "the Materials Project"}, {"formula": "Na6Mg(SO4)4", "space_group": "P2_1/c", "share_of_atoms": 0.075, "formation_energy_eV_per_atom": -2.015, "structure_is_from": "the Materials Project"}], "energy_above_that_mixture_meV_per_atom": 9}, "structure": {"cell": {"a": 20.384, "b": 7.267, "c": 9.848}, "sites": [["Na", "8b", 0.2826, 0.2183, 0.0443], ["Mg", "4a", 0, 0.2034, 0.2249], ["Mg", "8b", 0.0756, 0.4549, 0.5081], ["H", "4a", 0, 0.1917, 0.4705], ["H", "4a", 0, 0.4606, 0.7185], ["H", "8b", 0.0947, 0.0977, 0.6287], ["H", "8b", 0.1579, 0.1028, 0.9471], ["H", "8b", 0.1003, 0.2608, 0.7261], ["H", "8b", 0.206, -0.0112, 0.859], ["S", "4a", 0, 0.1848, 0.904], ["S", "8b", 0.1545, 0.2976, 0.2334], ["O", "4a", 0, 0.0651, 0.7855], ["O", "4a", 0, 0.076, 0.0302], ["O", "4a", 0, 0.3058, 0.4195], ["O", "4a", 0, 0.4609, 0.1396], ["O", "8b", 0.0594, 0.3044, 0.898], ["O", "8b", 0.1006, 0.1631, 0.2147], ["O", "8b", 0.1073, 0.2265, 0.6315], ["O", "8b", 0.1534, 0.4314, 0.1195], ["O", "8b", 0.1454, 0.3949, 0.3648], ["O", "8b", 0.1986, 0.0353, 0.9507], ["O", "8b", 0.218, 0.2021, 0.2355]], "relaxed_in": "r²SCAN", "before_relaxation": {"source": "a calculated one from the Materials Project", "space_group": "Cmc2_1", "cell": {"a": 20.429, "b": 7.328, "c": 10.096}, "sites": [["Na", "8b", 0.2111, 0.0224, 0], ["Mg", "4a", 0, 0.2218, 0.2249], ["Mg", "8b", 0.0786, 0.4351, 0.5094], ["H", "4a", 0, 0.1819, 0.4618], ["H", "4a", 0, 0.4376, 0.7203], ["H", "8b", 0.0838, 0.0809, 0.598], ["H", "8b", 0.1372, 0.2755, 0.8505], ["H", "8b", 0.1391, 0.1884, 0.6696], ["H", "8b", 0.2105, 0.2723, 0.7886], ["S", "4a", 0, 0.1949, 0.9119], ["S", "8b", 0.1554, 0.3101, 0.2293], ["O", "4a", 0, 0.0742, 0.7961], ["O", "4a", 0, 0.0825, 0.0364], ["O", "4a", 0, 0.3025, 0.4195], ["O", "4a", 0, 0.4854, 0.1413], ["O", "8b", 0.0587, 0.3172, 0.9103], ["O", "8b", 0.0975, 0.1895, 0.2198], ["O", "8b", 0.1167, 0.1758, 0.581], ["O", "8b", 0.1534, 0.4528, 0.1228], ["O", "8b", 0.1572, 0.4008, 0.362], ["O", "8b", 0.1733, 0.1965, 0.8187], ["O", "8b", 0.2147, 0.1959, 0.2087]]}}, "notes_on_the_results": {"notes": ["DFT reaches this structure both by itself and after a learned potential has taken the relaxation's first steps. No distortion of lower symmetry was looked for, except any that an order of spins or orbitals brings, so the crystal may be unstable against one.", "The crystal's relaxation moved far from the starting structure.", "Through its 6 O, Na shares a face with 1 Mg, and corners with 2 Na (Na–O–Na 105°) and 3 S. Through its 6 O, Mg1 shares corners with 4 Mg (Mg–O–Mg 121 to 125°) and 4 S. Through its 6 O, Mg2 shares a face with 1 Na, an edge with 1 Mg, and corners with 2 Mg (Mg–O–Mg 121 to 125°) and 3 S. Through its 4 O, S1 shares corners with 4 Mg. Through its 4 O, S2 shares corners with 3 Na and 3 Mg.", "Another structure of this formula, one from the Materials Project in space group Cmc2_1 too, is level with the crystal, and its volume is about 2% smaller.", "No moments survive from a start with parallel spins.", "The band gap is indirect, from a point near k = (0, 0.44, 0) to Γ. The least direct gap lies at Γ. Here k is in the reciprocal axes of the conventional cell."]}, "run_times": {"relaxation_and_ground_state": ["The learned potential PET-MAD, first guess at the structure, which DFT may not use (72 atoms): 46 s on 4 vCPUs (AMD EPYC).", "r²SCAN single point, 3 runs (72 atoms): from 23 s to 36 s (both of those: 24 k-points, spin-polarised) on 16 vCPUs (AMD EPYC), summing to 84 s.", "r²SCAN relaxation, 2 runs (72 atoms): 54 s (24 k-points, 13 steps) and 82 s (10 k-points, 23 steps) on 16 vCPUs (AMD EPYC).", "r²SCAN single point with band energies, 2 runs (72 atoms, 24 k-points): 22 s (bands at 11 k-points) and 52 s (bands at 37 k-points) on 16 vCPUs (AMD EPYC).", "Together these used 81 vCPU-minutes."]}}